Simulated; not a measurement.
{"formula": "Na2TiS3", "space_group": "C2/m", "property": "refractive index and optical absorption", "method": {"name": "r²SCAN by independent particles, moved to HSE06's gap, without excitons, local fields, phonons or spin–orbit coupling", "program": "dft", "known_error": "In our tests on 54 crystals with direct gaps over 1.2 eV, it missed the refractive index measured below the gap by 3% on average, while Abbe numbers were about a quarter too high, and absorption near the edge was often only half the measured."}, "notes": ["The onsets share the error of HSE06's gap. In our tests on 150 semiconductors to which it gave 1 to 4 eV, HSE06 missed the measured gap by 0.3 eV on average, and was up to about 1 eV too narrow in ionic ones.", "The remaining notes are on the crystal's structure and ground state.", "The gap in r²SCAN is typically 20 to 30% too narrow, by our tests."], "caution": "The crystal's structure or ground state is in some doubt; see the notes after the results.", "values": {"refractive_index_at_long_wavelengths": 2.65, "electronic_permittivity": 7.0, "refractive_index_at_589_nm": 3.25, "refractive_index_at_589_nm_by_polarisation": {"perpendicular to the ab plane": 2.84, "along b": 3.37, "along a": 3.5}, "birefringence_at_long_wavelengths": 0.273, "birefringence_at_589_nm": 0.662, "abbe_number": null, "onset_of_direct_absorption_at_1_per_μm_eV": 2.31, "onset_above_band_gap_eV": 0.25, "onset_of_direct_absorption_at_10_per_μm_eV": 2.38, "direct_absorption_at_589_nm_per_μm": 0, "efficiency_of_an_ideal_solar_cell_0.5_μm_thick_by_direct_absorption_percent": 14.3}, "structure": {"cell": {"a": 6.432, "b": 11.173, "c": 6.864, "beta": 108.69}, "sites": [["Na", "2a", 0, 0, 0], ["Na", "2d", 0, 0.5, 0.5], ["Na", "4g", 0, 0.3452, 0], ["Ti", "4h", 0, 0.1695, 0.5], ["S", "4i", 0.2012, 0, 0.7113], ["S", "8j", 0.2421, 0.1858, 0.2865]], "relaxed_in": "r²SCAN", "starting_structure": "a calculated one from the Alexandria database"}, "ground_state": {"method": "r²SCAN", "program": "dft", "energy_above_hull_meV_per_atom": 0, "magnetic_order": "none"}, "notes_on_the_results": {"notes": ["Every transition is moved up by 0.75 eV, which makes the least direct gap 2.27 eV, as in HSE06. The band gap in HSE06 is 2.06 eV, and without phonons nothing is absorbed between the two.", "The transition across r²SCAN's least direct gap, at Γ, is forbidden or nearly so: its Kane energy 2|p|²/m is under 0.01 eV. The first transition at that point whose mean Kane energy is 1 eV or more lies 2.19 eV higher.", "Some polarisation reaches 1 per μm at 2.30 eV, and at 2.38 eV all of them do, a spread of 0.08 eV. The first polarisation lies along a and the last perpendicular to the ab plane, 86° apart.", "Up to 9 eV, the mean ε₂, smoothed by 0.1 eV, has peaks of 9.1 at 2.6 eV, 7.7 at 3.1 eV, 11 at 4.8 eV and 3.6 at 6.9 eV.", "The mean index rises by 0.3785 from 656 to 486 nm, for an Abbe number of 6.0, which doesn't count, since the crystal absorbs at or near those wavelengths.", "Sunlight (AM1.5G) offers 13.3 mA/cm² above the band gap of 2.06 eV, of which a film 500 nm thick on a mirror, with no reflection at its front, absorbs 8.8 by direct transitions. With only the radiative loss of a perfect absorber with that gap, a film's efficiency would be 14.3%.", "The remaining notes are on the crystal's structure and ground state.", "Learned potentials relaxed some other structures of this formula and put them higher, and DFT didn't calculate them, so one may still be lower."]}, "run_times": {"this_property": ["HSE06 single point with band energies (12 atoms, 80 k-points, bands at 5 k-points): 17 s on 16 vCPUs (AMD EPYC).", "r²SCAN single point with independent-particle optics (12 atoms, 80 k-points, 104 bands, k·p interpolation between the k-points): 68 s on 4 vCPUs (Intel Xeon).", "r²SCAN single point with independent-particle optics (12 atoms, 80 k-points, 1 k-point for the optics, 30 empty bands): 31 s on 4 vCPUs (Intel Xeon).", "Together these used 11 vCPU-minutes."]}}